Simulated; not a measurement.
{"formula": "CaYIrO6", "space_group": "P-31c", "property": "a calculation that gave no result", "of": {"calculation": "magnetocrystalline anisotropy", "settings": {"functional": "r2SCAN", "self-consistent": false}}, "method": {"name": "magnetocrystalline anisotropy, for the crystal as relaxed in r²SCAN", "program": "dft"}, "notes": ["The remaining notes are on the crystal's structure and ground state.", "Without a U, r²SCAN can turn an insulating oxide or halide with moments into a metal.", "The magnetic orders were compared without spin–orbit coupling, which is strong on Ir, and can change which is lowest.", "r²SCAN can give a metal moments that are too large, or that the real one lacks, and can choose the wrong order."], "caution": "The crystal's structure or ground state is in some doubt; see the notes after the results.", "structure": {"cell": {"a": 5.511, "c": 9.372}, "sites": [["Ca", "2b", 0, 0, 0], ["Y", "2c", "1/3", "2/3", 0.25], ["Ir", "2d", "2/3", "1/3", 0.25], ["O", "12i", 0.0471, 0.383, 0.636]], "relaxed_in": "r²SCAN", "starting_structure": "a calculated one from the Alexandria database"}, "ground_state": {"method": "r²SCAN", "program": "dft", "energy_above_hull_meV_per_atom": 119, "magnetic_order": "ferromagnetic"}, "notes_on_the_results": {"notes": ["The anisotropy is not settled, since the spins' response to spin–orbit coupling could not be solved.", "The remaining notes are on the crystal's structure and ground state.", "The Ir ions lie on a symmetry axis and, by a rough count from the net moment, may have their d level partly filled. Uniform strains that split it led to no clearly lower state, but no run started from a Jahn–Teller distortion that alternates from ion to ion. So r²SCAN could have missed a gap that needs such a distortion, or an order of the orbitals or charges."]}, "run_times": {"this_calculation": ["r²SCAN single point with force-theorem magnetic anisotropy, stopped by an error (18 atoms, 196 k-points, spin-polarised): 37 s on 16 vCPUs (AMD EPYC)."]}}